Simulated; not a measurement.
{"formula": "MgNi2TeO6", "space_group": "P2_1/c", "property": "phonon spectrum", "method": {"name": "harmonic phonons by finite displacements in r²SCAN+U", "program": "The DFT code for the forces and phonopy 4.13 for the interpolation, with our own scripts for the force constants and sums", "known_error": "In our tests of r²SCAN on magnetic insulators, mostly with a U, the highest optical frequency at Γ, without any longitudinal shift, was typically 1% from the measured one and at worst 35% (17 crystals), and the entropy, which lacks the spins' part, up to 22% too low (4)."}, "notes": ["The force constants are from frozen waves at 8 distinct wavevectors, on a superlattice that is at least 10 Å across.", "The LO–TO splitting is from Born charges and ε∞ found by perturbation theory with PBEsol+U, on the crystal as relaxed in PBEsol+U, with a U of 6.2 eV on Ni, so the longitudinal modes and the highest frequency are less sure than the rest.", "The optical frequencies at Γ are without the shift of the longitudinal modes.", "The sums over the modes are given whether or not the crystal survives to each temperature, and leave out anharmonicity, thermal expansion and the spins' part.", "An instability between the calculated wavevectors could be missed, as could a weak one to a uniform strain.", "The Debye temperature is that of a Debye spectrum with the same mean frequency, and can lie far from the usual one, which rests on the sound waves.", "The dispersion's lines are in the reciprocal axes of the conventional cell, and run from Γ up to the wave that doubles the primitive cell. A point with * is interpolated, which is least sure for the lowest branches, and can make a real mode imaginary. At ζ = 0 the longitudinal modes have their shift for that direction.", "Wavevectors q are in the reciprocal axes of the conventional cell.", "The values leave out spin–orbit coupling.", "The remaining notes are on the crystal's structure and ground state.", "In our tests on oxides of divalent Mn or Ni, the gap in r²SCAN with a U was mostly too narrow, by up to 1.8 eV.", "r²SCAN+U can choose the wrong magnetic order, or give one to a crystal that really has none."], "structure": {"cell": {"a": 5.149, "b": 5.248, "c": 9.221, "beta": 123.11}, "sites": [["Mg", "2a", 0, 0, 0], ["Ni", "4e", 0.2022, 0.0445, 0.7055], ["Te", "2d", 0.5, 0, 0.5], ["O", "4e", 0.1476, 0.1799, 0.4672], ["O", "4e", 0.2185, 0.7115, 0.3947], ["O", "4e", 0.4111, 0.1039, 0.277]], "relaxed_in": "r²SCAN+U (U = 2.4 eV on Ni)", "starting_structure": "a calculated one from the Alexandria database"}, "values": {"has_imaginary_modes": false, "highest_frequency_cm-1": 802, "optical_frequencies_at_gamma_cm-1": [103, 108, 132, 132, 137, 144, 152, 174, 177, 181, 190, 197, 206, 221, 223, 229, 239, 261, 267, 280, 281, 303, 314, 318, 329, 330, 341, 352, 355, 355, 382, 416, 423, 433, 438, 444, 451, 478, 479, 493, 494, 515, 528, 548, 549, 582, 600, 612, 616, 626, 669, 683, 685, 739, 740, 759, 761], "highest_longitudinal_frequency_at_gamma_cm-1": 802, "frequencies_at_zone_boundary_cm-1": {"q = (1/2, 1/2, 1/2)": [73, 73, 125, 125, 144, 144, 146, 146, 157, 157, 169, 169, 184, 184, 221, 221, 227, 227, 231, 231, 238, 238, 264, 264, 290, 290, 325, 325, 327, 327, 366, 366, 392, 392, 431, 431, 435, 435, 445, 445, 472, 472, 501, 501, 506, 506, 566, 566, 620, 620, 628, 628, 670, 670, 672, 672, 753, 753, 757, 757], "q = (1/2, 1/2, 0)": [75, 75, 130, 130, 138, 138, 145, 145, 161, 161, 167, 167, 187, 187, 212, 212, 226, 226, 238, 238, 250, 250, 272, 272, 283, 283, 312, 312, 345, 345, 369, 369, 386, 386, 430, 430, 435, 435, 438, 438, 473, 473, 495, 495, 518, 518, 561, 561, 620, 620, 632, 632, 656, 656, 680, 680, 753, 753, 757, 757], "q = (0, 1/2, 0)": [77, 77, 102, 102, 116, 116, 158, 158, 163, 163, 171, 171, 193, 193, 210, 210, 217, 217, 248, 248, 251, 251, 282, 282, 313, 313, 319, 319, 328, 328, 366, 366, 384, 384, 413, 413, 429, 429, 452, 452, 459, 459, 500, 500, 516, 516, 556, 556, 611, 611, 636, 636, 659, 659, 678, 678, 749, 749, 772, 772], "q = (0, 0, 1/2)": [78, 78, 83, 83, 114, 114, 134, 134, 158, 158, 173, 173, 194, 194, 198, 198, 222, 222, 240, 240, 260, 260, 282, 282, 310, 310, 326, 326, 334, 334, 364, 364, 370, 370, 426, 426, 442, 442, 458, 458, 477, 477, 500, 500, 538, 538, 556, 556, 589, 589, 619, 619, 649, 649, 707, 707, 740, 740, 760, 760], "q = (0, 1/2, 1/2)": [79, 79, 103, 103, 119, 119, 151, 151, 155, 155, 185, 185, 186, 186, 216, 216, 219, 219, 260, 260, 264, 264, 273, 273, 312, 312, 320, 320, 326, 326, 359, 359, 389, 389, 408, 408, 431, 431, 445, 445, 462, 462, 499, 499, 523, 523, 553, 553, 620, 620, 623, 623, 662, 662, 676, 676, 752, 752, 769, 769], "q = (1/2, 0, 1/2)": [98, 98, 111, 111, 116, 116, 151, 151, 158, 158, 174, 174, 191, 191, 202, 202, 217, 217, 228, 228, 252, 252, 279, 279, 305, 305, 322, 322, 339, 339, 361, 361, 378, 378, 418, 418, 438, 438, 458, 458, 473, 473, 488, 488, 534, 534, 555, 555, 605, 605, 613, 613, 648, 648, 677, 677, 753, 753, 782, 782], "q = (1/2, 0, 0)": [99, 110, 114, 119, 126, 134, 145, 148, 158, 158, 163, 164, 187, 199, 203, 206, 226, 228, 229, 254, 255, 257, 264, 272, 278, 301, 308, 331, 334, 347, 355, 357, 381, 407, 420, 426, 429, 435, 450, 455, 472, 482, 490, 494, 525, 533, 552, 555, 603, 607, 615, 616, 647, 654, 671, 674, 755, 758, 776, 781]}, "dispersion_cm-1": {"(ζ, 0, 0)": {"ζ = 0": [0, 0, 0, 108, 129, 132, 137, 142, 144, 152, 174, 177, 181, 190, 197, 206, 221, 223, 229, 239, 261, 267, 280, 296, 303, 314, 318, 330, 341, 344, 352, 355, 359, 386, 416, 431, 438, 444, 451, 469, 478, 479, 494, 514, 528, 548, 549, 570, 582, 600, 615, 622, 626, 671, 683, 685, 739, 740, 761, 793], "ζ = 1/4*": [68, 70, 98, 116, 126, 132, 137, 144, 149, 158, 171, 178, 183, 188, 190, 202, 218, 222, 232, 242, 252, 260, 287, 288, 297, 306, 319, 333, 335, 341, 352, 362, 366, 396, 423, 426, 438, 441, 441, 458, 477, 482, 492, 494, 537, 539, 546, 566, 592, 605, 616, 619, 636, 669, 671, 681, 746, 746, 770, 789], "ζ = 1/2": [99, 110, 114, 119, 126, 134, 145, 148, 158, 158, 163, 164, 187, 199, 203, 206, 226, 228, 229, 254, 255, 257, 264, 272, 278, 301, 308, 331, 334, 347, 355, 357, 381, 407, 420, 426, 429, 435, 450, 455, 472, 482, 490, 494, 525, 533, 552, 555, 603, 607, 615, 616, 647, 654, 671, 674, 755, 758, 776, 781]}, "(0, ζ, 0)": {"ζ = 0": [0, 0, 0, 103, 109, 132, 132, 137, 152, 154, 174, 177, 181, 190, 205, 206, 223, 223, 229, 239, 261, 271, 280, 281, 308, 314, 318, 329, 330, 341, 353, 355, 375, 382, 418, 423, 433, 438, 451, 457, 479, 493, 494, 512, 515, 528, 548, 559, 582, 600, 612, 626, 669, 672, 685, 688, 739, 740, 759, 794], "ζ = 1/4*": [58, 60, 88, 97, 107, 126, 145, 146, 153, 156, 175, 180, 184, 187, 196, 214, 219, 230, 232, 250, 255, 256, 272, 285, 306, 315, 319, 324, 332, 337, 361, 365, 377, 383, 417, 418, 430, 433, 450, 453, 472, 475, 499, 507, 512, 525, 553, 554, 595, 610, 617, 636, 664, 669, 678, 685, 743, 745, 762, 787], "ζ = 1/2": [77, 77, 102, 102, 116, 116, 158, 158, 163, 163, 171, 171, 193, 193, 210, 210, 217, 217, 248, 248, 251, 251, 282, 282, 313, 313, 319, 319, 328, 328, 366, 366, 384, 384, 413, 413, 429, 429, 452, 452, 459, 459, 500, 500, 516, 516, 556, 556, 611, 611, 636, 636, 659, 659, 678, 678, 749, 749, 772, 772]}, "(0, 0, ζ)": {"ζ = 0": [0, 0, 0, 108, 131, 132, 137, 144, 151, 161, 174, 177, 181, 190, 197, 206, 221, 229, 239, 248, 261, 267, 280, 282, 303, 314, 318, 330, 332, 341, 352, 355, 380, 382, 416, 430, 438, 444, 451, 471, 478, 479, 494, 499, 528, 548, 549, 560, 582, 600, 615, 619, 626, 683, 685, 710, 739, 740, 760, 761], "ζ = 1/4*": [41, 43, 59, 110, 113, 118, 141, 145, 159, 162, 165, 178, 182, 190, 202, 202, 217, 227, 244, 245, 251, 272, 275, 285, 306, 313, 321, 329, 330, 340, 356, 360, 376, 378, 419, 429, 440, 443, 453, 466, 477, 478, 496, 500, 532, 544, 552, 559, 583, 596, 617, 619, 633, 667, 699, 709, 739, 740, 760, 761], "ζ = 1/2": [78, 78, 83, 83, 114, 114, 134, 134, 158, 158, 173, 173, 194, 194, 198, 198, 222, 222, 240, 240, 260, 260, 282, 282, 310, 310, 326, 326, 334, 334, 364, 364, 370, 370, 426, 426, 442, 442, 458, 458, 477, 477, 500, 500, 538, 538, 556, 556, 589, 589, 619, 619, 649, 649, 707, 707, 740, 740, 760, 760]}}, "density_of_states": {"bin_width_cm-1": 40, "percent_of_modes": [0, 2, 5, 9, 8, 8, 7, 6, 6, 6, 7, 6, 5, 5, 1, 6, 5, 2, 4, 3]}, "mean_frequency_cm-1": 377, "mean_frequency_by_element_cm-1": {"Mg": 280, "Ni": 207, "Te": 263, "O": 470}, "debye_temperature_of_the_mean_frequency_K": 724, "widest_gap_cm-1": 29, "branch_groups": [{"branches": 48, "range_cm-1": [0, 570], "kinetic_energy_percent": {"O": 52, "Ni": 25, "Mg": 12, "Te": 11}}, {"branches": 8, "range_cm-1": [582, 710], "kinetic_energy_percent": {"O": 93}}, {"branches": 4, "range_cm-1": [739, 802], "kinetic_energy_percent": {"O": 90}}], "zero_point_energy_meV_per_atom": 70.2, "vibrational_free_energy_meV_per_atom": {"50 K": 70, "100 K": 69, "200 K": 61, "298 K": 46, "600 K": -34, "1000 K": -196}, "vibrational_entropy_J_per_K_mol_atoms": {"50 K": 0.8, "100 K": 3.8, "200 K": 11.2, "298 K": 17.8, "600 K": 32.6, "1000 K": 44.7}, "isochoric_heat_capacity_J_per_K_mol_atoms": {"50 K": 2.2, "100 K": 7.0, "200 K": 14.5, "298 K": 18.6, "600 K": 23.0, "1000 K": 24.2}, "isochoric_specific_heat_at_298_K_J_per_g_K": 0.51, "mean_on_site_force_constant_N_per_m": {"Mg": 156, "Ni": 176, "Te": 745, "O": 237}, "rms_displacement_along_one_axis_at_298_K_Å": {"Mg": 0.116, "Ni": 0.071, "Te": 0.051, "O": 0.073}, "rms_displacement_along_one_axis_at_0_K_Å": {"Mg": 0.062, "Ni": 0.041, "Te": 0.027, "O": 0.053}, "rms_displacement_by_axis_at_298_K_Å": {"Mg": {"a": 0.1, "b": 0.065, "c": 0.117}, "Ni": {"a": 0.065, "b": 0.076, "c": 0.071}, "Te": {"a": 0.047, "b": 0.052, "c": 0.051}, "O": {"a": 0.069, "b": 0.072, "c": 0.073}}}, "ground_state": {"method": "r²SCAN+U", "program": "dft", "energy_above_hull_meV_per_atom": 68, "magnetic_order": "antiferromagnetic"}, "notes_on_the_results": {"notes": ["The zone's boundary is listed only where a wave doubles the cell. The softest mode there has 70% of its kinetic energy on Mg and 23% on Ni. Mg moves furthest.", "The forces are those of its calculated antiferromagnetic order at 0 K.", "The remaining notes are on the crystal's structure and ground state.", "The crystal lies 68 meV per atom above another structure of this formula, one from our own calculations in space group R3."]}, "run_times": {"this_property": ["r²SCAN+U single point, 146 runs (spin-polarised): from 22 s (20 atoms, 96 k-points) to 93 s (40 atoms, 48 k-points) on 16 vCPUs (AMD EPYC), summing to 2.3 h.", "PBEsol+U single point (20 atoms, 48 k-points, spin-polarised): 19 s on 4 vCPUs (AMD EPYC).", "PBEsol+U single point (20 atoms, 200 k-points, spin-polarised): 27 s on 16 vCPUs (AMD EPYC).", "PBEsol+U relaxation (20 atoms, 48 k-points, spin-polarised, 5 steps): 16 s on 16 vCPUs (AMD EPYC).", "PBEsol+U single point with band energies, 2 runs (20 atoms, 200 k-points, spin-polarised): 26 s (bands at 19 k-points) and 44 s (bands at 102 k-points) on 16 vCPUs (AMD EPYC).", "PBEsol+U DFPT permittivity and Born charges with their ground state (20 atoms, 72 k-points, further k-points of its own for the field's response, spin-polarised): 90 s on 16 vCPUs (AMD EPYC).", "phonopy, phonon spectrum and thermal properties from given force constants (20 atoms): 7 s on 4 vCPUs (AMD EPYC).", "phonopy, phonon density of states from given force constants (20 atoms): 4 s on 4 vCPUs (AMD EPYC).", "phonopy, phonon dispersion from given force constants (20 atoms): 2 s on 4 vCPUs (AMD EPYC).", "Together these used 38 vCPU-hours."]}}